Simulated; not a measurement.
{"formula": "HfV2Se6", "space_group": "C2/m", "property": "plasma frequency and Fermi velocity", "method": {"name": "r²SCAN+rVV10", "program": "The DFT code and BoltzTraP2 26.3.1", "known_error": "In our tests on 28 metals, its plasma frequencies missed the measured ones by 13% in the median and were mostly too high, most of all in the magnets Fe and FeSn, at 1.7 and 2.6 times the measured."}, "notes": ["BoltzTraP2 interpolated the bands from 2118 irreducible k-points. The sums over the Fermi surface are at 300 K, without spin–orbit coupling. The plasma frequency is Drude's, unscreened. All electrons are taken to have one mean free path λ, which isn't calculated. Correlations that make electrons heavier are left out.", "These are the figures of the magnetic order that is given, and can change much with that order.", "The remaining notes are on the crystal's structure and ground state.", "Without a U, r²SCAN+rVV10 can turn an insulating sulfide or selenide with moments into a metal, as r²SCAN did GaV₄S₈ in our tests, though most such metals had no gap in HSE06 either.", "r²SCAN+rVV10 can give a metal moments that are too large, or that the real one lacks, and can choose the wrong order."], "caution": "The crystal's structure or ground state is in some doubt; see the notes after the results.", "structure": {"cell": {"a": 16.188, "b": 3.511, "c": 7.558, "beta": 108.64}, "sites": [["Hf", "2a", 0, 0, 0], ["V", "4i", 0.3246, 0, 0.6554], ["Se", "4i", 0.1726, 0, 0.1024], ["Se", "4i", 0.1662, 0, 0.5768], ["Se", "4i", 0.4947, 0, 0.7394]], "relaxed_in": "r²SCAN+rVV10", "starting_structure": "a calculated one from the Alexandria database"}, "values": {"plasma_frequency_eV": 1.69, "rms_fermi_velocity_1e5_m_per_s": 2.99, "resistivity_times_mean_free_path_1e-16_ohm_m2": 64.8, "lowest_plasma_frequency_eV": 0.33, "highest_plasma_frequency_eV": 2.18, "resistivity_times_mean_free_path_along_best_axis_1e-16_ohm_m2": 40.0, "resistivity_times_mean_free_path_along_worst_axis_1e-16_ohm_m2": 862, "spin_polarisation_of_current_percent": -32}, "ground_state": {"method": "r²SCAN+rVV10", "program": "dft", "energy_above_hull_meV_per_atom": 50, "magnetic_order": "ferromagnetic", "kind_of_order_is_decided_in_this_method": false}, "notes_on_the_results": {"notes": ["The plasma frequency is 2.18 eV along b, 1.92 at 24° from [101] and 0.33 at 17° from [10−1], with a root mean square of 1.69.", "The resistivity times λ is 40.0 × 10⁻¹⁶ Ω m² along b, 49.7 at 24° from [101] and 862 at 18° from [10−1], with a harmonic mean of 64.8.", "The mean plasma frequency is 0.98 eV for the majority spin and 1.37 eV for the minority spin, which add in squares. In these sums the two spins have 0.23 and 0.05 states per eV and atom, with root-mean-square velocities of 1.91 and 5.93 × 10⁵ m/s. With one relaxation time, the current's spin polarisation is 32%, in favour of the minority spin.", "The remaining notes are on the crystal's structure and ground state.", "The magnetic order is undecided, since the lowest states are too close to rank with confidence."]}, "run_times": {"this_property": ["r²SCAN+rVV10 single point with band energies, 9 runs (9 atoms, 450 k-points, spin-polarised): from 19 s (bands at 112 k-points) to 58 s (bands at 706 k-points) on 16 vCPUs (AMD EPYC), summing to 6.8 min.", "BoltzTraP2, band interpolation and Boltzmann transport, 4 runs (9 atoms, 10 bands): from 5 s (112 irreducible k-points) to 21 s (2,118 irreducible k-points) on 4 vCPUs (AMD EPYC), summing to 39 s.", "Together these used 1.9 vCPU-hours."]}}